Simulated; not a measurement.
{"formula": "LaSbO", "space_group": "I4/mmm", "property": "relaxed structure and formation energy", "method": {"name": "r²SCAN", "program": "dft", "known_error": "On oxides and halides in our tests, it missed measured formation enthalpies by 0.07 eV per atom and volumes by 1% on average. Its competing phases and elements may have used any of our builds. Put on one zero, their energies agreed within 0.13 meV per atom in nine of ten, but about one magnetic run in fifty ended in another state."}, "notes": ["A learned potential took the relaxation's first steps, and DFT finished it. No distortion of lower symmetry was looked for, except any that an order of spins or orbitals brings, so the crystal may be unstable against one.", "The values with spin–orbit coupling rest on a further run, with no atom moved. All the others leave it out.", "The hull is built from a list of measured and predicted phases of these elements, in the same method. Most of those were relaxed by a learned potential and then loosely by DFT, which in a few left the potential's cell as it was.", "The states at the Fermi level are averaged over about 0.1 eV.", "The formation energy is relative to double hcp La, rhombohedral Sb and O₂ molecules."], "structure": {"cell": {"a": 4.296, "c": 15.707}, "sites": [["La", "4e", 0, 0, 0.1776], ["Sb", "4c", 0, 0.5, 0], ["O", "4d", 0, 0.5, 0.25]], "relaxed_in": "r²SCAN", "before_relaxation": {"source": "a calculated one from the Open Quantum Materials Database", "space_group": "I4/mmm", "cell": {"a": 4.295, "c": 15.631}, "sites": [["La", "4e", 0, 0, 0.1779], ["Sb", "4c", 0, 0.5, 0], ["O", "4d", 0, 0.5, 0.25]]}}, "values": {"formation_energy_eV_per_atom": -2.459, "energy_above_hull_meV_per_atom": 17, "cohesive_energy_eV_per_atom": 5.56, "band_gap_eV": 0.0, "states_at_fermi_level_per_eV_per_atom": 0.2, "unenhanced_sommerfeld_coefficient_mJ_per_K2_per_mol_of_atoms": 0.48, "density_g_per_cm3": 6.34, "volume_Å3_per_atom": 24.16, "magnetic_order": "none", "formation_energy_with_spin_orbit_eV_per_atom": -2.461, "band_gap_with_spin_orbit_eV": 0.0, "states_at_fermi_level_with_spin_orbit_per_eV_per_atom": 0.2, "dimensions_of_bonding": 3, "is_polar": false, "nearest_neighbours_Å": {"La–O": 2.43, "Sb–Sb": 3.04}, "neighbours": {"La": "4 O at 2.43 Å, 4 Sb at 3.52 Å and 4 La at 3.79 Å", "Sb": "4 Sb at 3.04 Å and 4 La at 3.52 Å", "O": "4 La at 2.43 Å [OLa₄ tetrahedron, angles 103 to 124°]"}, "lowest_mixture_of_other_formulas": [{"formula": "La2SbO2", "space_group": "Cmce", "share_of_atoms": 0.833, "formation_energy_eV_per_atom": -2.971, "structure_is_from": "our own calculations"}, {"formula": "Sb", "share_of_atoms": 0.167}], "energy_above_that_mixture_meV_per_atom": 17}, "notes_on_the_results": {"notes": ["Through its 4 O, La shares edges with 4 La, and corners with 4 La (La–O–La 124°). That count leaves out Sb.", "Another structure of this formula, one from Alexandria in space group C2/m, lies 8 meV per atom below the crystal. That structure has a formation energy of −2.467 eV per atom and 23.7 Å³ per atom, and is listed with 6 atoms in its primitive cell. On its own mesh of k-points, that structure's gap is 0.1 eV in r²SCAN (a full calculation, which looks between those k-points, may find it up to 1 eV narrower, or closed).", "No lower state came from starting with parallel spins.", "Its electrons could fill whole bands, but these overlap the next by at least 0.77 eV."]}, "run_times": {"relaxation_and_ground_state": ["The learned potential PET-MAD, first guess at the structure, which DFT may not use (6 atoms): 16 s on 4 vCPUs (AMD EPYC).", "r²SCAN single point, 5 runs (6 atoms): from 6 s (243 k-points, light settings) to 14 s (576 k-points) on 4 vCPUs (AMD EPYC), summing to 48 s.", "r²SCAN relaxation (6 atoms, 243 k-points, 6 steps): 14 s on 4 vCPUs (AMD EPYC).", "r²SCAN single point with band energies (6 atoms, 400 k-points, bands at 172 k-points): 21 s on 4 vCPUs (AMD EPYC).", "r²SCAN single point with density of states (6 atoms, 147 k-points, 1,176-point k-mesh for the density of states): 12 s on 4 vCPUs (AMD EPYC).", "r²SCAN+SOC single point with density of states (6 atoms, 147 k-points, 1,176-point k-mesh for the density of states): 11 s on 16 vCPUs (AMD EPYC).", "Together these used 10 vCPU-minutes."]}}